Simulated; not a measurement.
{"formula": "Ca2Ti3O8", "space_group": "C2/m", "property": "point defect", "of": {"defect": "interstitial Ti"}, "method": {"name": "HSE06 supercell at one k-point, with the atoms held where r²SCAN left them after a search in PBEsol, and corrected for its size", "program": "VASP 6.6.1, with our DFT code for the band gap and the permittivities, and pydefect 0.10.1 for the correction", "known_error": "This sort of defect wasn't checked systematically, but donors' levels deeper than 0.1 eV were 0.3 eV from measured ones on average, and anion vacancies' 0.5 eV."}, "notes": ["Charges from +4 to +2 were calculated, in a supercell of 78 atoms whose images lie 10.1 Å apart. There, at one mean-value k-point, away from Γ, VASP relaxed nine defect structures with PBEsol, and then, with r²SCAN, the best at each charge that the defect held. A relaxation stops, often at its first step in the second functional, once it is predicted to gain under 4 meV more in the first or 8 meV in the second, and that gain is counted. One that runs out of steps may have up to 50 meV left. The size correction (after Kumagai and Oba) uses a static permittivity of 11 to 65 by axis.", "VASP then ran HSE06 on four of the defect's structures and on the perfect cell, with the atoms held. Those are the states that were stable in r²SCAN or might become so, with any other spin that lay lowest in PBEsol but that neither of the two could hold, and the hybrid hasn't tested any other charge. The valence-band top is the perfect cell's highest level, moved by r²SCAN's step from its k-point to the true top, and the gap of 4.4 eV is HSE06's by our DFT code.", "Where Ti has a partly filled d or f shell, its levels are less sure, since its structures and spins come from semilocal functionals, and a hybrid too can misplace such a shell.", "Each charge's spin was chosen at a k-point that splits degenerate levels, and in PBEsol unless another came close there, so a higher one may be the true one. Only its likeliest places were calculated, so a lower one may have been missed. Only the nearest neighbours are listed, so longer bonds may be left out.", "In such a compound of Ti, HSE06's gap may be too wide as well as too narrow, and the levels' depths err with it.", "The remaining notes are on the crystal's structure and ground state.", "In a wide-gap oxide of Ti, V, Nb, Ta, Mo or W, the gap in r²SCAN is typically 0 to 15% below the measured edge of absorption, by our tests."], "caution": "Some of these results are doubtful; see the notes after them.", "structure": {"cell": {"a": 11.134, "b": 6.07, "c": 5.05, "beta": 110.51}, "sites": [["Ca", "4i", 0.2747, 0, 0.8382], ["Ti", "2a", 0, 0, 0], ["Ti", "4h", 0, 0.2662, 0.5], ["O", "4i", 0.0994, 0, 0.4054], ["O", "4i", 0.3965, 0, 0.548], ["O", "8j", 0.1037, 0.2201, 0.8933]], "relaxed_in": "r²SCAN", "starting_structure": "a calculated one from the Materials Project"}, "values": {"host_band_gap_eV": 4.42, "stable_charges": null, "transition_levels": [{"charges": "+4/+3", "above_valence_band_eV": 3.41, "below_conduction_band_eV": 1.0}, {"charges": "+3/+2", "above_valence_band_eV": null, "below_conduction_band_eV": null}, {"charges": "+2/+1", "above_valence_band_eV": null, "below_conduction_band_eV": null}, {"charges": "+1/0", "above_valence_band_eV": null, "below_conduction_band_eV": null}]}, "ground_state": {"method": "r²SCAN", "program": "our DFT code", "energy_above_hull_meV_per_atom": 9, "magnetic_order": "none"}, "notes_on_the_results": {"notes": ["As the Fermi level rises through the gap, the defect's charge seems to go from +4 to +3, then +2, then +1, then 0. (+4/+3) lies 3.41 eV above the valence-band top and 1.00 eV below the conduction-band bottom. (+3/+2) isn't settled: at a charge of +2, a further electron may well be held like the one before it, but this method can't show by how much. (+2/+1) isn't settled: at a charge of +2, a further electron may well be held like the one before it, but this method can't show by how much. (+1/0) isn't settled: at a charge of +1, a further electron may well be held like the one before it, but this method can't show by how much. It isn't known whether the defect can turn negative.", "Counting from the valence-band top, the study from r²SCAN's energies, in the same gap, has (+4/+3) at 3.43 eV; (+3/+2) not settled; (+2/+1) not settled; (+1/0) not settled. That study's energy at a charge of +3 isn't plain r²SCAN's, whose self-interaction tends to spread a carrier. The trapped electron's energy is taken from its orbital, as calculated in the same structure without that carrier. Not all of that study's levels are settled.", "At a charge of +4, it has 6 O at 1.88 to 2.10 Å, and one Ca atom has moved 1.5 Å away from it. At a charge of +3, with one unpaired electron and 88% of the atoms' spin on one Ti, it has 6 O at 1.93 to 2.22 Å, and one Ca atom has moved 1.5 Å away from it.", "With self-interaction taken out, the study in r²SCAN traps an electron 0.99 eV from the conduction-band bottom, at a charge of +3. Methods can differ by half an eV or more on such a carrier, even on one structure.", "These further numbers aren't settled. By HSE06's own states, at +4, +3 and +2, (+3/+2) lies 0.46 eV inside the conduction band."]}, "run_times": {"this_property": ["Our DFT code, r²SCAN single point (13 atoms, 60 k-points): 7 s on 4 vCPUs (Intel Xeon 6975P-C).", "Our DFT code, HSE06 single point with band energies (13 atoms, 32 k-points, bands at 7 k-points): 51 s on 16 vCPUs (AMD EPYC).", "Our DFT code, r²SCAN single point with band energies (13 atoms, 135 k-points, bands at 4 k-points): 11 s on 4 vCPUs (AMD EPYC).", "Our DFT code, r²SCAN DFPT Γ-point phonons, permittivity and Born charges with their ground state (13 atoms, 60 k-points, further k-points of its own for the field's response): 38 s on 4 vCPUs (AMD EPYC 9R45).", "pydefect, finite-size charge corrections, 24 runs: 2 to 8 s each on 4 vCPUs (AMD EPYC), summing to 75 s.", "Its runs, timed or not, include those on the perfect crystal, and the semilocal search for the defect's structures."]}}